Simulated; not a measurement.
{"formula": "Sr2MgAu4In3", "space_group": "P-4m2", "property": "relaxed structure and formation energy", "method": {"name": "r²SCAN", "program": "our DFT code", "known_error": "On alloys and other crystals with few anions or none in our tests, it missed measured formation enthalpies by 0.05 eV per atom and volumes by 1.5% on average. Its competing phases and elements may have used any of our builds. Put on one zero, their energies agreed within 0.13 meV per atom in nine of ten, but about one magnetic run in fifty ended in another state."}, "notes": ["A learned potential took the relaxation's first steps, and DFT finished it. No distortion of lower symmetry was looked for, except any that an order of spins or orbitals brings, so the crystal may be unstable against one.", "The values with spin–orbit coupling rest on a further run, with no atom moved. All the others leave it out. In our tests on six compounds, our DFT code and VASP differed by 0.01 eV per atom on average in the coupling's effect on the formation energy.", "The hull is built from a list of measured and predicted phases of these elements, in the same method. Most of those were relaxed by a learned potential and then loosely by DFT, which in a few left the potential's cell as it was.", "In our tests the cohesive energies of 22 transition metals missed by 0.4 eV per atom on average, and a compound carries its elements' errors in proportion.", "The states at the Fermi level are averaged over about 0.1 eV.", "A label such as Au1 counts that element's sites, in the structure's order.", "Our list of phases has no other structure of this formula, so none was compared."], "values": {"formation_energy_eV_per_atom": -0.625, "energy_above_hull_meV_per_atom": 41, "cohesive_energy_eV_per_atom": 3.24, "band_gap_eV": 0.0, "states_at_fermi_level_per_eV_per_atom": 0.54, "unenhanced_sommerfeld_coefficient_mJ_per_K2_per_mol_of_atoms": 1.27, "density_g_per_cm3": 8.89, "volume_Å3_per_atom": 24.88, "magnetic_order": "none", "formation_energy_with_spin_orbit_eV_per_atom": -0.636, "band_gap_with_spin_orbit_eV": 0.0, "states_at_fermi_level_with_spin_orbit_per_eV_per_atom": 0.53, "dimensions_of_bonding": 3, "is_polar": false, "nearest_neighbours_Å": {"Au–In": 2.7, "Mg–Au": 2.77, "Sr–Au": 3.55}, "neighbours": {"Sr": "8 Au (4 at 3.55 and 4 at 3.66 Å), 6 In (4 at 3.57 and 2 at 3.74 Å) and 2 Mg at 3.74 Å", "Mg": "4 Au at 2.77 Å, 4 In at 3.35 Å and 4 Sr at 3.74 Å [distorted cuboctahedron]", "Au1 and Au2": "4 In at 2.76 Å, 4 Au at 3.35 Å and 4 Sr at 3.55 Å [distorted cuboctahedron]", "Au3": "3 In (1 at 2.70 and 2 at 2.77 Å), 2 Mg at 2.77 Å and 4 Sr at 3.66 Å", "In1": "4 Au at 2.77 Å, 4 Mg at 3.35 Å and 4 Sr at 3.74 Å [distorted cuboctahedron]", "In2": "5 Au (1 at 2.70 and 4 at 2.76 Å) and 4 Sr at 3.57 Å"}, "lowest_mixture_of_other_formulas": [{"formula": "SrAu2In2", "space_group": "Pnma", "share_of_atoms": 0.5, "formation_energy_eV_per_atom": -0.641, "structure_is_from": "the Materials Project"}, {"formula": "SrAuIn", "space_group": "Pnma", "share_of_atoms": 0.3, "formation_energy_eV_per_atom": -0.745, "structure_is_from": "the Materials Project"}, {"formula": "MgAu", "space_group": "Pm-3m", "share_of_atoms": 0.2, "formation_energy_eV_per_atom": -0.61, "structure_is_from": "the Materials Project"}], "energy_above_that_mixture_meV_per_atom": 41}, "structure": {"cell": {"a": 4.741, "c": 11.067}, "sites": [["Sr", "2g", 0, 0.5, 0.2618], ["Mg", "1a", 0, 0, 0], ["Au", "1c", 0.5, 0.5, 0.5], ["Au", "1d", 0, 0, 0.5], ["Au", "2g", 0, 0.5, 0.8711], ["In", "1b", 0.5, 0.5, 0], ["In", "2g", 0, 0.5, 0.6271]], "relaxed_in": "r²SCAN", "before_relaxation": {"source": "a calculated one from the Alexandria database", "space_group": "P-4m2", "cell": {"a": 4.674, "c": 11.645}, "sites": [["Sr", "2g", 0, 0.5, 0.2587], ["Mg", "1a", 0, 0, 0], ["Au", "1c", 0.5, 0.5, 0.5], ["Au", "1d", 0, 0, 0.5], ["Au", "2g", 0, 0.5, 0.8657], ["In", "1b", 0.5, 0.5, 0], ["In", "2g", 0, 0.5, 0.6305]]}}, "notes_on_the_results": {"notes": ["The formation energy is relative to fcc Sr (ferromagnetic in r²SCAN, unlike the real metal; the moments lower that metal by about 8 meV per Sr atom), hcp Mg, fcc Au and tetragonal In.", "No lower state came from starting with parallel spins."]}, "run_times": {"relaxation_and_ground_state": ["The learned potential PET-MAD, first guess at the structure, which DFT may not use (10 atoms): 15 s on 4 vCPUs (AMD EPYC).", "Our DFT code, r²SCAN single point, 5 runs (10 atoms): from 10 s (128 k-points, light settings) to 27 s (384 k-points) on 4 vCPUs (AMD EPYC), summing to 90 s.", "Our DFT code, r²SCAN relaxation (10 atoms, 192 k-points, 7 steps): 17 s on 16 vCPUs (AMD EPYC).", "Our DFT code, r²SCAN single point with band energies (10 atoms, 196 k-points, bands at 101 k-points): 17 s on 16 vCPUs (AMD EPYC).", "Our DFT code, r²SCAN single point with density of states (10 atoms, 72 k-points, 576-point k-mesh for the density of states): 17 s on 4 vCPUs (AMD EPYC).", "Our DFT code, r²SCAN+SOC single point with density of states (10 atoms, 72 k-points, 576-point k-mesh for the density of states): 30 s on 16 vCPUs (AMD EPYC).", "Together these used 25 vCPU-minutes."]}}